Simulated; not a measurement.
{"formula": "KAg2VBr6", "space_group": "P1", "property": "effective masses", "method": {"name": "r²SCAN+U+rVV10 without spin–orbit coupling or phonons, as the bare bands' conductivity masses, averaged over each edge's carriers at 300 K", "program": "The DFT code and BoltzTraP2 26.3.1"}, "notes": ["A carrier's mass is the harmonic mean over directions.", "The distance to the next band is the least at one k-point, among the states within 0.1 eV of the edge.", "A density-of-states mass is that of one band with both spins which would hold as many carriers.", "The moments are held in their order, which a real crystal may have lost at 300 K. Another order, even of nearly the same energy, can halve or double a heavy mass.", "These masses can depend strongly on the U, and with the same U two codes differed by a quarter in one of our tests. Real carriers in such a crystal may hop as small polarons, which are left out.", "Coordinates of k are in the reciprocal axes of the conventional cell.", "The remaining notes are on the crystal's structure and ground state.", "In our tests on five chlorides and bromides, the gap in r²SCAN with a U was up to 1.5 eV too narrow.", "r²SCAN+U+rVV10 can choose the wrong magnetic order, or give one to a crystal that really has none.", "With a U, an order of the d orbitals can distort a crystal far more than it really does."], "caution": "Some of these results are doubtful; see the notes after them.", "structure": {"cell": {"a": 7.046, "b": 7.065, "c": 7.632, "alpha": 63.15, "beta": 63.25, "gamma": 60.63}, "sites": [["K", "1a", 0, 0, 0], ["Ag", "1a", 0.1804, 0.1747, 0.4574], ["Ag", "1a", 0.702, 0.7076, 0.8776], ["V", "1a", 0.5126, 0.5185, 0.4465], ["Br", "1a", 0.138, 0.7369, 0.6722], ["Br", "1a", 0.333, 0.5443, 0.2101], ["Br", "1a", 0.4479, 0.136, 0.6712], ["Br", "1a", 0.5465, 0.9034, 0.2094], ["Br", "1a", 0.7399, 0.4439, 0.6738], ["Br", "1a", 0.9003, 0.3426, 0.2096]], "relaxed_in": "r²SCAN+U+rVV10 (U = 1 eV on V)", "starting_structure": "a calculated one from the Alexandria database"}, "values": {"electron_mass_mₑ": 4.0, "electron_masses_by_direction_mₑ": {"at 10° from [110]": 2.4, "at 5° from [1−10]": 4.2, "at 11° from the normal to the ab plane": 11}, "electron_density_of_states_mass_mₑ": 2.5, "effective_density_of_conduction_states_at_300_K_per_cm3": 9.8e+19, "conduction_bottom_at": "zone-boundary point k = (0.5, 0, 0)", "distance_to_the_next_conduction_band_of_its_spin_eV": 1.29, "distance_to_the_conduction_bottom_of_the_other_spin_eV": 1.38, "hole_mass_mₑ": 1.5, "hole_masses_by_direction_mₑ": {"at 7° from c": 0.89, "at 7° from [1−10]": 1.6, "at 9° from [11−1]": 4.8}, "hole_density_of_states_mass_mₑ": 2.6, "effective_density_of_valence_states_at_300_K_per_cm3": 1e+20, "valence_top_at": "zone-boundary point k = (0.5, 0.5, 0)", "distance_to_the_next_valence_band_of_its_spin_eV": 0.1, "distance_to_the_valence_top_of_the_other_spin_eV": 0.03}, "ground_state": {"method": "r²SCAN+U+rVV10", "program": "dft", "energy_above_hull_meV_per_atom": 51, "magnetic_order": "ferromagnetic", "kind_of_order_is_decided_in_this_method": false}, "notes_on_the_results": {"notes": ["The gap of these bands, 0.52 eV, is well under HSE06's, 1.69, but HSE06 can overstate the gaps of such compounds, so either may be the nearer.", "The real crystal may be a metal, without these band edges.", "The remaining notes are on the crystal's structure and ground state.", "The crystal's relaxation began in space group R3 with 10 atoms in the primitive cell, and didn't keep that symmetry.", "The magnetic order is undecided, since the lowest states are too close to rank with confidence. The spins lie 7.0 Å or more apart and hardly couple, so they would be paramagnetic at all but the lowest temperatures.", "The gap depends on the order: in r²SCAN+U+rVV10 and on the same k-points, another state, with opposed spins and no net moment, has a gap that is 0.09 eV wider."], "on_the_method": {"known_error": "We have no test on magnets or on bands as narrow as its electrons', whose masses depend strongly on the functional and the U, and whose real carriers often hop as small polarons."}}, "run_times": {"this_property": ["r²SCAN+U+rVV10 single point with band energies, 5 runs (10 atoms, 144 k-points, spin-polarised): from 37 s (bands at 112 k-points) to 85 s (bands at 320 k-points) on 16 vCPUs (Intel Xeon), summing to 5.8 min.", "BoltzTraP2, band interpolation and Boltzmann transport (10 atoms, 5 bands, 648 irreducible k-points): 10 s on 4 vCPUs (AMD EPYC).", "Together these used 93 vCPU-minutes."]}}